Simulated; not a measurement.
{"formula": "La5Zr2S12", "space_group": "C2/m", "property": "relaxed structure and formation energy", "method": {"name": "r²SCAN+rVV10", "program": "dft"}, "notes": ["A learned potential took the relaxation's first steps, and DFT finished it. No distortion of lower symmetry was looked for, except any that an order of spins or orbitals brings, so the crystal may be unstable against one.", "The hull is built from a list of measured and predicted phases of these elements, in the same method. Most of those were relaxed by a learned potential and then loosely by DFT, which in a few left the potential's cell as it was.", "In our tests the cohesive energies of 22 transition metals missed by 0.4 eV per atom on average, and a compound carries its elements' errors in proportion.", "The states at the Fermi level are averaged over about 0.1 eV.", "A label such as La1 counts that element's sites, in the structure's order.", "Our list of phases has no other structure of this formula, so none was compared."], "values": {"formation_energy_eV_per_atom": -2.18, "energy_above_hull_meV_per_atom": 128, "cohesive_energy_eV_per_atom": 5.87, "band_gap_eV": 0.0, "states_at_fermi_level_per_eV_per_atom": 0.66, "unenhanced_sommerfeld_coefficient_mJ_per_K2_per_mol_of_atoms": 1.57, "density_g_per_cm3": 4.18, "volume_Å3_per_atom": 26.4, "magnetic_order": "none", "dimensions_of_bonding": 3, "is_polar": false, "nearest_neighbours_Å": {"Zr–S": 2.51, "La–S": 2.82}, "neighbours": {"La1": "6 S (2 at 2.82 and 4 at 2.91 Å) [LaS₆ octahedron, angles 78 to 102°]", "La2 and La3": "7 S at 2.89 to 3.03 Å", "Zr": "6 S (2 at 2.51, 2 at 2.53 and 2 at 2.58 Å) [ZrS₆ octahedron]", "S1": "2 Zr at 2.51 Å (93° apart) and 1 La at 2.82 Å", "S2": "2 Zr at 2.58 Å (89° apart) and 2 La at 2.95 and 3.03 Å", "S3": "4 La (2 at 2.91, 1 at 2.93 and 1 at 2.94 Å)", "S4": "1 Zr at 2.53 Å and 3 La (1 at 2.89, 1 at 2.94 and 1 at 2.98 Å)"}, "shortest_distances_of_other_pairs_Å": {"Zr–Zr": 3.63}, "lowest_mixture_of_other_formulas": [{"formula": "La2ZrS5", "space_group": "Pnma", "share_of_atoms": 0.842, "formation_energy_eV_per_atom": -2.331, "structure_is_from": "the Materials Project"}, {"formula": "LaS2", "space_group": "Pnma", "share_of_atoms": 0.158, "formation_energy_eV_per_atom": -2.184, "structure_is_from": "the Materials Project"}], "energy_above_that_mixture_meV_per_atom": 128}, "structure": {"cell": {"a": 15.874, "b": 7.285, "c": 9.084, "beta": 107.28}, "sites": [["La", "2a", 0, 0, 0], ["La", "4i", 0.2989, 0, 0.144], ["La", "4i", 0.3125, 0, 0.6658], ["Zr", "4h", 0, 0.2509, 0.5], ["S", "4i", 0.0027, 0, 0.3117], ["S", "4i", 0.4967, 0, 0.2961], ["S", "8j", 0.1496, 0.2508, 0.069], ["S", "8j", 0.167, 0.2573, 0.5854]], "relaxed_in": "r²SCAN+rVV10", "before_relaxation": {"source": "a calculated one from the Alexandria database", "space_group": "C2/m", "cell": {"a": 15.927, "b": 7.295, "c": 9.165, "beta": 107.24}, "sites": [["La", "2a", 0, 0, 0], ["La", "4i", 0.2991, 0, 0.1439], ["La", "4i", 0.3127, 0, 0.666], ["Zr", "4h", 0, 0.2507, 0.5], ["S", "4i", 0.0021, 0, 0.3108], ["S", "4i", 0.4967, 0, 0.2965], ["S", "8j", 0.1502, 0.2507, 0.0699], ["S", "8j", 0.1676, 0.2589, 0.5853]]}}, "notes_on_the_results": {"notes": ["Through its 6 S, La1 shares edges with 2 La, and corners with 8 La (La–S–La 121 to 128°) and 4 Zr. Through its 7 S, La2 shares edges with 7 La and 2 Zr, and corners with 3 La. Through its 7 S, La3 shares edges with 6 La and 2 Zr, and corners with 3 La and 2 Zr. Through its 6 S, Zr shares edges with 4 La and 2 Zr, and corners with 4 La.", "The formation energy is relative to double hcp La, ω-Zr (lower in r²SCAN+rVV10 than its usual form) and orthorhombic S₈.", "No lower state came from starting with parallel spins."], "on_the_method": {"known_error": "On compounds with a large volume per atom in our tests, it missed measured formation enthalpies by 0.06 eV per atom and volumes by 1.7% on average. Its competing phases and elements may have used any of our builds. Put on one zero, their energies agreed within 0.13 meV per atom in nine of ten, but about one magnetic run in fifty ended in another state."}}, "run_times": {"relaxation_and_ground_state": ["The learned potential PET-MAD, first guess at the structure, which DFT may not use (19 atoms): 11 s on 4 vCPUs (AMD EPYC).", "r²SCAN+rVV10 single point, 5 runs (19 atoms): from 8 s (72 k-points, light settings) to 19 s (200 k-points) on 16 vCPUs (AMD EPYC), summing to 64 s.", "r²SCAN+rVV10 relaxation (19 atoms, 96 k-points, 6 steps): 34 s on 16 vCPUs (Intel Xeon).", "r²SCAN+rVV10 single point with band energies (19 atoms, 96 k-points, bands at 139 k-points): 22 s on 16 vCPUs (AMD EPYC).", "Together these used 33 vCPU-minutes."]}}